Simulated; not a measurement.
{"material": "amorphous SiO₂/largely crystalline HfO₂ with an oxide layer of 75% Nb and 25% Th", "family": "dipole layers between amorphous silica and largely crystalline hafnia", "design": {"dopant": "Nb", "codopant": "Th", "share": 25}, "added_cations_1e14_per_cm2": {"Nb": 5.44, "Th": 1.81}, "method": "Learned potentials made this structure. NEP89 quenched the two films, and PET-MAD relaxed them, and then, with every mass set to 25 u, melted the middle of the stack at 5000 K, held it at 3200 K for 4.5 ps, cooled it to 1400 K in 9 ps and then to 100 K, and relaxed it. r²SCAN at 500 eV (PAW, Γ point, dipole correction) then relaxed it for up to 12 steps, towards 0.12 eV/Å. Atoms tagged 0 stayed where the potentials put them, and those tagged 2 moved as one body. The undoped stacks' and crystalline oxides' values were calculated beforehand in the DFT code, with the same PAW files. A threshold shift is the vacuum step of a blank, which is the same stack with a layer of HfO₂, less this stack's.", "check_against_measurements": "This method missed its check: for six elements, differences between mean shifts were 0.32 V off, where 0.25 was allowed and predicting no change gives 0.44. That supports a large change's direction, and not its size. The other quantities are unchecked. No measured shift was compared for Nb. No measured shift was compared for Th.", "limits": "There is no silicon channel, gate metal or fixed charge, and the layer was put at the interface by hand. The potentials have no explicit long-range electrostatics. PET-MAD's energies favour large dipoles more than r²SCAN's do, so it probably exaggerates differences between layers. The slab's free faces can set its gap. The melt's height is fixed by an assumed volume for each oxide, which the added thickness mostly repeats.", "note": "This is one small glass. Its step scatters from glass to glass by 0.6 to 1.2 V, depending on the layer, so only the mean of many is a prediction. A state's shares are as the DFT code divides it among the atoms, and another division would give other shares.", "zero_of_the_shifts": "The blank only adds HfO₂ to HfO₂, which should shift nothing, yet its vacuum step lies 0.26 ± 0.05 V from that of the stack with no layer, for an unknown cause. So the zero of these shifts is unsure by about that much, and those from the blank were mostly more negative than the measured ones. This layer's mean shift is negative from the blank and positive from the stack with no layer, so the calculation doesn't show which way it moves a threshold.", "threshold_shift_of_all_cells_V": {"mean": -0.131, "standard_error": 0.058, "cells": 126, "mean_from_the_stack_with_no_layer": 0.15}, "r2SCAN": {"vacuum_step_hafnia_less_silica_eV": -1.069, "slab_gap_eV": 3.273, "highest_filled_state_shares": {"O": 0.95, "Si": 0.0, "Hf": 0.03, "Nb": 0.0, "Th": 0.0}, "lowest_empty_state_shares": {"O": 0.33, "Si": 0.01, "Hf": 0.01, "Nb": 0.65, "Th": 0.0}, "threshold_shift_V": 0.1, "largest_force_left_eV_per_angstrom": 0.079, "dopants": {"Nb": {"effective_coordination_number": 4.34, "oxygen_bond_angstrom": 1.888, "share_of_its_oxygens_on_Si": 0.33, "share_of_its_oxygens_on_Hf": 0.33}, "Th": {"effective_coordination_number": 5.99, "oxygen_bond_angstrom": 2.328, "share_of_its_oxygens_on_Si": 0.29, "share_of_its_oxygens_on_Hf": 0.57}}, "Si_O_Si_bridges": 39, "oxygens_on_one_Si": 18, "O_O_bonds": 0}, "structure_from_the_learned_potentials": {"cell_angstrom": [10.5, 10.5, 30.0], "elements": "O O O Si O O Si O O Si Si Si O O Si Si O Si O Si O Si Si Si O O Si O Si O O O Si Si O O Si O O Si O O Si O O O O O O O O O O Si O Si Si O O Si O O O O O O O O Si O O O O Hf Hf O O O O O O O O Hf Hf O O Hf O O O Hf O O O O Hf Hf O O O O Hf O Hf O O O Hf O Hf Hf O O O O O Hf Hf Hf O O O Hf Hf O O Hf O Hf O O O Hf O Hf O O O O Hf O Hf O O O Nb O O Nb Nb Th O O O O O Nb Nb O O Nb O O Th O O O O O O", "tags": "011011110011110001000010000011011101011110111101000011001110011110001010212112212221211212111111112222111222212212111221122122111222221121122211111111111111111111111111111", "positions_angstrom": [[9.99, 1.163, 5.444], [7.034, 1.078, 10.917], [2.301, 7.294, 19.035], [6.334, 0.602, 7.234], [10.164, 8.312, 9.455], [2.798, 3.038, 15.839], [9.328, 3.231, 16.878], [0.117, 8.648, 12.209], [8.33, 4.993, 7.937], [7.31, 4.896, 9.201], [2.338, 3.734, 9.785], [6.174, 10.497, 10.051], [9.638, 1.174, 10.12], [0.907, 3.088, 10.208], [10.016, 8.405, 7.825], [2.273, 7.023, 7.054], [2.165, 5.665, 6.156], [5.704, 7.619, 9.821], [5.89, 4.426, 8.52], [10.462, 2.546, 6.233], [2.137, 4.033, 8.226], [7.879, 7.685, 6.011], [2.645, 8.166, 14.276], [8.198, 4.75, 6.32], [9.816, 9.944, 7.324], [5.176, 10.099, 6.682], [4.969, 8.501, 6.904], [7.59, 0.715, 6.216], [8.508, 2.793, 13.909], [6.867, 6.481, 9.671], [8.616, 7.689, 7.448], [7.138, 1.968, 14.112], [0.435, 1.771, 9.336], [9.929, 9.75, 13.161], [2.608, 6.528, 8.579], [3.604, 8.008, 15.65], [9.007, 10.452, 5.999], [2.818, 9.644, 13.773], [4.392, 6.969, 10.647], [8.608, 1.13, 11.386], [2.703, 1.099, 11.816], [3.49, 7.952, 6.46], [0.122, 7.701, 10.905], [8.707, 10.255, 12.218], [8.013, 4.29, 10.492], [5.65, 6.809, 14.451], [8.546, 9.016, 5.247], [2.717, 5.031, 10.683], [6.987, 0.029, 8.599], [0.841, 7.789, 7.103], [8.214, 6.169, 5.477], [1.482, 3.083, 5.873], [6.277, 8.937, 10.593], [3.46, 0.043, 17.551], [6.249, 7.796, 6.166], [5.566, 3.624, 7.121], [2.856, 6.555, 10.154], [9.731, 6.365, 11.256], [1.808, 0.824, 9.355], [2.477, 4.132, 6.641], [10.492, 2.224, 7.816], [8.464, 4.423, 13.525], [0.341, 0.416, 13.727], [4.573, 0.34, 9.961], [1.717, 7.444, 10.795], [5.664, 2.043, 7.434], [4.088, 3.887, 6.493], [4.992, 8.235, 8.493], [3.172, 1.153, 10.299], [6.736, 4.058, 6.073], [3.172, 7.111, 13.167], [9.41, 3.754, 5.89], [3.52, 0.349, 22.739], [8.733, 0.233, 20.578], [2.108, 5.606, 23.224], [5.214, 1.661, 20.461], [2.275, 9.24, 20.973], [8.729, 2.108, 24.703], [8.73, 9.103, 24.705], [0.302, 2.824, 17.454], [0.993, 0.357, 22.939], [6.244, 3.858, 22.939], [0.671, 9.107, 24.75], [1.748, 7.524, 16.909], [10.024, 0.356, 24.331], [2.75, 1.049, 18.688], [4.788, 8.959, 20.569], [2.109, 9.106, 23.224], [2.353, 5.564, 21.093], [8.73, 5.608, 24.706], [6.252, 5.391, 12.059], [8.428, 3.961, 20.419], [6.585, 3.78, 19.659], [5.48, 7.713, 17.723], [0.624, 5.896, 17.509], [0.06, 3.637, 20.192], [3.527, 7.311, 20.63], [6.468, 1.998, 18.621], [8.772, 7.351, 22.746], [3.479, 9.104, 24.697], [8.772, 0.352, 22.748], [0.67, 2.107, 24.752], [0.833, 8.945, 19.511], [7.389, 0.152, 19.04], [9.126, 6.566, 17.495], [6.245, 0.359, 22.938], [3.519, 3.853, 22.741], [0.991, 3.856, 22.936], [4.772, 7.356, 24.326], [4.865, 6.006, 20.156], [7.36, 9.107, 23.232], [2.107, 2.107, 23.223], [7.432, 9.033, 21.056], [5.918, 2.106, 24.752], [6.311, 9.619, 14.689], [0.005, 0.555, 19.505], [7.669, 5.659, 21.217], [4.772, 0.355, 24.324], [10.024, 3.856, 24.33], [1.098, 2.22, 19.179], [10.435, 8.26, 17.757], [0.994, 7.356, 22.938], [6.245, 7.358, 22.94], [0.944, 5.417, 19.47], [4.772, 3.856, 24.325], [5.919, 5.606, 24.753], [4.646, 2.943, 18.22], [6.274, 8.954, 19.207], [2.451, 4.04, 18.795], [7.359, 2.107, 23.23], [3.477, 2.104, 24.694], [3.479, 5.608, 24.695], [0.672, 5.605, 24.75], [10.024, 7.355, 24.33], [3.167, 5.952, 16.859], [8.775, 7.308, 20.647], [3.521, 7.352, 22.739], [7.992, 2.054, 21.061], [9.878, 9.128, 20.883], [8.769, 3.855, 22.748], [7.359, 5.607, 23.232], [5.919, 9.108, 24.752], [3.728, 0.396, 20.548], [0.257, 7.09, 20.341], [8.904, 4.776, 16.66], [9.225, 5.55, 19.269], [8.155, 5.512, 12.041], [6.272, 1.619, 16.65], [4.041, 4.473, 13.634], [7.522, 8.164, 14.493], [3.591, 4.007, 17.082], [4.339, 3.904, 20.469], [8.352, 2.683, 18.11], [4.581, 1.635, 13.846], [3.841, 0.489, 16.061], [9.052, 2.287, 12.449], [5.304, 4.871, 16.507], [5.775, 0.958, 15.009], [4.662, 5.921, 12.98], [7.844, 7.218, 12.909], [4.826, 10.333, 18.445], [4.938, 6.7, 16.317], [2.296, 9.405, 17.647], [1.241, 7.755, 14.982], [2.378, 1.257, 13.984], [9.144, 9.063, 14.439], [2.425, 2.006, 21.004], [3.559, 2.696, 9.929], [7.766, 7.272, 16.064], [9.307, 2.625, 15.315], [7.897, 7.707, 18.851]]}, "structure_after_r2SCAN": {"cell_angstrom": [10.5, 10.5, 30.0], "elements": "O O O Si O O Si O O Si Si Si O O Si Si O Si O Si O Si Si Si O O Si O Si O O O Si Si O O Si O O Si O O Si O O O O O O O O O O Si O Si Si O O Si O O O O O O O O Si O O O O Hf Hf O O O O O O O O Hf Hf O O Hf O O O Hf O O O O Hf Hf O O O O Hf O Hf O O O Hf O Hf Hf O O O O O Hf Hf Hf O O O Hf Hf O O Hf O Hf O O O Hf O Hf O O O O Hf O Hf O O O Nb O O Nb Nb Th O O O O O Nb Nb O O Nb O O Th O O O O O O", "tags": "011011110011110001000010000011011101011110111101000011001110011110001010212112212221211212111111112222111222212212111221122122111222221121122211111111111111111111111111111", "positions_angstrom": [[9.99, 1.163, 5.444], [7.061, 1.039, 10.912], [2.284, 7.026, 18.876], [6.334, 0.602, 7.234], [10.154, 8.258, 9.45], [2.748, 2.797, 15.709], [9.305, 3.001, 16.81], [0.052, 8.485, 12.194], [8.33, 4.993, 7.937], [7.31, 4.896, 9.201], [2.355, 3.696, 9.773], [6.186, 10.474, 10.049], [9.676, 1.093, 10.097], [0.928, 3.045, 10.198], [10.016, 8.405, 7.825], [2.273, 7.023, 7.054], [2.165, 5.665, 6.156], [5.714, 7.608, 9.812], [5.89, 4.426, 8.52], [10.462, 2.546, 6.233], [2.137, 4.033, 8.226], [7.879, 7.685, 6.011], [2.655, 7.937, 14.153], [8.198, 4.75, 6.32], [9.816, 9.944, 7.324], [5.176, 10.099, 6.682], [4.969, 8.501, 6.904], [7.59, 0.715, 6.216], [8.486, 2.634, 13.87], [6.876, 6.469, 9.664], [8.616, 7.689, 7.448], [7.108, 1.812, 13.988], [0.452, 1.733, 9.314], [9.879, 9.581, 13.154], [2.608, 6.528, 8.579], [3.62, 7.756, 15.519], [9.007, 10.452, 5.999], [2.834, 9.414, 13.64], [4.409, 6.937, 10.61], [8.642, 1.03, 11.359], [2.653, 0.986, 11.741], [3.49, 7.952, 6.46], [0.093, 7.574, 10.876], [8.708, 10.15, 12.182], [8.02, 4.194, 10.437], [5.62, 6.554, 14.301], [8.546, 9.016, 5.247], [2.774, 4.988, 10.671], [6.987, 0.029, 8.599], [0.841, 7.789, 7.103], [8.214, 6.169, 5.477], [1.482, 3.083, 5.873], [6.289, 8.916, 10.588], [3.454, -0.21, 17.421], [6.249, 7.796, 6.166], [5.566, 3.624, 7.121], [2.868, 6.527, 10.15], [9.743, 6.207, 11.194], [1.831, 0.802, 9.268], [2.477, 4.132, 6.641], [10.492, 2.224, 7.816], [8.456, 4.273, 13.535], [0.313, 0.203, 13.758], [4.588, 0.307, 9.936], [1.698, 7.37, 10.791], [5.664, 2.043, 7.434], [4.088, 3.887, 6.493], [4.992, 8.235, 8.493], [3.175, 1.098, 10.25], [6.736, 4.058, 6.073], [3.159, 6.845, 13.07], [9.41, 3.754, 5.89], [3.516, 0.064, 22.584], [8.715, -0.042, 20.424], [2.104, 5.321, 23.068], [5.178, 1.39, 20.327], [2.257, 8.965, 20.817], [8.724, 1.822, 24.548], [8.726, 8.818, 24.549], [0.283, 2.594, 17.36], [0.988, 0.071, 22.783], [6.24, 3.572, 22.784], [0.667, 8.822, 24.595], [1.754, 7.262, 16.766], [10.02, 0.07, 24.175], [2.733, 0.792, 18.546], [4.766, 8.682, 20.429], [2.105, 8.821, 23.069], [2.34, 5.293, 20.937], [8.725, 5.322, 24.55], [6.275, 5.181, 11.981], [8.41, 3.686, 20.24], [6.533, 3.51, 19.549], [5.431, 7.44, 17.613], [0.61, 5.643, 17.341], [0.058, 3.385, 20.059], [3.506, 7.033, 20.474], [6.45, 1.727, 18.508], [8.768, 7.065, 22.591], [3.474, 8.819, 24.542], [8.768, 0.066, 22.592], [0.666, 1.822, 24.596], [0.809, 8.679, 19.362], [7.375, -0.126, 18.886], [9.099, 6.331, 17.348], [6.24, 0.073, 22.783], [3.515, 3.568, 22.585], [0.987, 3.571, 22.78], [4.768, 7.071, 24.17], [4.848, 5.742, 20.009], [7.356, 8.822, 23.076], [2.103, 1.822, 23.068], [7.412, 8.754, 20.904], [5.914, 1.821, 24.597], [6.258, 9.403, 14.544], [-0.011, 0.298, 19.372], [7.673, 5.376, 21.06], [4.767, 0.07, 24.169], [10.02, 3.57, 24.174], [1.085, 1.954, 19.073], [10.431, 8.0, 17.609], [0.99, 7.07, 22.782], [6.241, 7.072, 22.785], [0.928, 5.161, 19.304], [4.768, 3.571, 24.169], [5.915, 5.32, 24.597], [4.636, 2.667, 18.06], [6.258, 8.68, 19.068], [2.454, 3.782, 18.657], [7.355, 1.822, 23.075], [3.473, 1.819, 24.539], [3.475, 5.322, 24.54], [0.668, 5.32, 24.595], [10.02, 7.07, 24.174], [3.176, 5.687, 16.714], [8.762, 7.028, 20.497], [3.517, 7.067, 22.584], [7.968, 1.774, 20.895], [9.851, 8.849, 20.719], [8.765, 3.569, 22.592], [7.355, 5.322, 23.077], [5.914, 8.823, 24.596], [3.71, 0.104, 20.402], [0.252, 6.824, 20.203], [8.857, 4.532, 16.558], [9.222, 5.299, 19.114], [8.18, 5.335, 12.019], [6.322, 1.357, 16.534], [4.031, 4.204, 13.526], [7.445, 7.94, 14.385], [3.579, 3.746, 16.941], [4.32, 3.628, 20.336], [8.351, 2.474, 18.075], [4.577, 1.429, 13.735], [3.851, 0.264, 15.943], [9.097, 2.176, 12.422], [5.294, 4.59, 16.351], [5.779, 0.748, 14.884], [4.625, 5.643, 12.831], [7.795, 7.068, 12.768], [4.811, 10.07, 18.321], [4.953, 6.431, 16.174], [2.298, 9.144, 17.5], [1.242, 7.531, 14.844], [2.386, 1.023, 13.926], [9.064, 8.847, 14.387], [2.406, 1.73, 20.86], [3.569, 2.652, 9.925], [7.664, 7.01, 15.944], [9.254, 2.374, 15.272], [7.884, 7.448, 18.698]]}, "run_times": ["melt and quench of 2 cells with the learned potential PET-MAD, 64 runs (171 atoms): 2,318 to 5,538 s each on 4 vCPUs (AMD EPYC, Intel Xeon).", "r²SCAN relaxation, 128 runs (171 atoms): 137 to 704 s each on 16 vCPUs (AMD EPYC, Intel Xeon).", "HSE06 single point, 4 runs (171 atoms): 494 to 1,164 s each on 16 vCPUs (AMD EPYC, Intel Xeon)."]}